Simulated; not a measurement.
{"title": "HF replacing OH on (*O)₃Si(OH), with a second HF as the proton's relay, on α-cristobalite SiO₂(101) with 4.9 single silanols per nm²", "sort": "exchange of an end group", "process": "chemical etching, by neutral molecules or atoms in a vacuum, with no ions, light or solvent", "equation": "(*O)₃Si(OH) + HF(g) + HF(g) → (*O)₃SiF + HF(g) + H₂O(g)", "notation": "A star marks an atom that is bound to the rest of the solid, a dot a dangling bond, and (g) one molecule or atom in the gas.", "surface": "α-cristobalite SiO₂(101) with 4.9 single silanols per nm².", "molecules": ["HF, hydrogen fluoride"], "series": [{"series": "A molecule breaks one of a surface atom's bonds (the etchant: HF; the surface: α-cristobalite SiO₂(101) with 4.9 single silanols per nm²; the site: 1; the bond: to OH; the atom's end groups: (OH); the atom's bonds to the solid: 3)", "what_changes": "the proton's relay", "here": "HF"}, {"series": "A molecule breaks one of a surface atom's bonds (the etchant: HF; the proton's relay: HF; the atom's end groups: (OH); the atom's bonds to the solid: 3; the kind of bond: an end group's)", "what_changes": "the surface and its site", "here": "α-cristobalite SiO₂(101) with 4.9 single silanols per nm²; site 1; (*O)₃Si(OH); bond to OH"}], "method": {"slab": "The slab was cut from the bulk crystal, with two sheets of tetrahedra. Its lowest layers are held at the bulk's places, and their cut bonds are capped with H. Its top was annealed with the learned potential PET-MAD-S 1.6, and r²SCAN+rVV10 then chose among several forms. For this record DFT relaxed all but the 40 held atoms of the slab's 112 (Si₃₂H₁₆O₆₄), in a periodic cell of 12.86 by 12.86 Å at 99° (1.63 nm²) that is 25 Å high.", "dft": "Plane-wave PAW DFT, with a cutoff of 570 eV (around which the plane waves fade out), the Γ point alone, Gaussian smearing of 0.01 eV and a dipole correction. Each gas is one molecule in a box, at the same cutoff. Structures were converged on r²SCAN+rVV10's own forces, to 0.03 eV/Å unless a doubt says otherwise, by our optimiser, in which a learned potential only chooses the next point. Each energy is then a single point with a search for lower electronic states, magnetic ones included. The values in HSE06-D3(BJ), rev-vdW-DF2, RPBE and ωB97M-V are such single points on r²SCAN+rVV10's structures, and not those methods' own minima or saddles. RPBE has no dispersion term, so can put a state that dispersion binds, as it does a large adsorbed molecule, far too high. The values on a finer k-mesh are single points on the same structures.", "search": "Paths were searched with the potential PET-MAD (PET-MAD-S 1.6, learned from r²SCAN without spin), with D3(BJ) added. From 1 choice of reacting atoms it relaxed 171 poses with the bonds half made, tried to climb from 21 of them to saddles, and drove the bonds from 16 other starts, and found 32 paths, repeats included. 5 of the lowest paths were then tried in DFT. The record gives one that runs downhill from the gas if there is one, and otherwise the lowest, preferring those without side reactions. Each saddle has a negative curvature in DFT, and was followed down on both sides. A lower path, or another reaction altogether, may exist. Any barrier between the gas and the path's start wasn't searched for in DFT. Beside those counts, a second search from 32 new starts, with another learned potential, offered DFT two further paths. The path that is given came from it. The lowest product was also sought by a second search, from new starts. Adsorbed forms were then sought again, by 236 relaxations on PET-MAD, this time also keeping those in which a proton passes to a base. DFT relaxed 1 of the new forms. DFT also relaxed an adsorbed form that an earlier search had met on this surface, for this step or another. That gave the adsorbed complex.", "clusters": "A value “on a cluster” is the slab's in ωB97M-V, plus the named method's less ωB97M-V's on H6F2O4Si, which is cut from each structure around the reacting atoms, with H on its 3 cut bonds. A gas is its own cluster. Those runs are the DFT code's, all-electron and scalar-relativistic, with the functionals in x2c-TZVPPall with added diffuse functions, and with no counterpoise correction. CCSD(T) is on restricted Hartree–Fock orbitals, with a frozen core and frozen natural orbitals, in x2c-TZVPPall, and MP2 adds the step to x2c-QZVPPall with diffuse functions, without extrapolating. Whatever the cluster leaves out, such as most of a molecule's binding by dispersion, stays the hybrid's. As a test of the cut, the change from r²SCAN+rVV10 to ωB97M-V in the barrier differs by 0.05 eV between cluster and slab, or 6% of that value.", "zero_point_terms": "They are harmonic, from the vibrations of 10 atoms at and around the reacting bonds, with all the others held.", "warnings": "The optimiser's points go through the program's interface for dynamics, which can warn of a trajectory's energy whenever the search jumps to an unrelated structure. A real change of electronic state at a given structure shows against its single point, and is then listed as a doubt."}, "known_errors": ["Where 17 saddles from the same search were set against experiments, mostly for small molecules on silicon and metals, r²SCAN+rVV10's energy from the gas was off by 0.38 eV on average (70% of their mean size), and too low in 16. Against seven measured activation energies of eliminations from silanes, halodisilanes and germanes in the gas, r²SCAN+rVV10 with zero-point terms was off by 0.18 eV on average (8%), and missed our mark on the changes between like reactions (0.28 eV off, or about 100% of their mean size). On those molecules ωB97M-V (7%) and CCSD(T) (5%) met our marks. The highest step of one atom's removal didn't predict the measured activation energies of eight whole etches of Si and SiO₂, and missed our mark. Three of those, all by halogens or their atoms, had a stage for which no path to a stable product was found, and the other five were off by 0.8 eV on average (about 80%).", "In a random 44 steps with a whole barrier, a harder search from another seed moved that by a mean 0.04 eV (3%), and lowered no highest saddle by over 0.05 eV, but in two it found only a barrier 0.3 or 0.5 eV (5 or 48%) higher. Of eight with a partial or stray path, it lowered one by 1.05 eV (75% of those barriers' mean). Of 11 with no barrier, it gave a saddle in one. ", "Energies are electronic ones, extrapolated to no smearing, with no zero-point, thermal or entropy terms and no spin–orbit coupling. They hold for this slab and coverage, and the slab's size wasn't varied for this case.", "A lower adsorbed form may still lie nearby. "], "reacting_bonds": {"mechanism_searched": "The reacting Si atom gains F, and the O atom from which it parts gains H. The proton goes by way of a second HF, which takes it and gives up one of its own.", "site_and_mechanism": "by a relay", "bonds_to_form": ["Si81–F113", "F115–H114", "O105–H116"], "bonds_to_break": ["F113–H114", "F115–H116", "Si81–O105"]}, "outcome": "Two saddles were found on the path. The step's largest rise is from the path's end to the products apart.", "values": [{"quantity": "barrier", "definition": "The energy of saddle 1 less that of the adsorbed complex. It's the path's largest rise from a minimum to a later saddle. The path itself starts 0.19 eV above the latter, and no barrier between those two was calculated.", "eV": {"r²SCAN+rVV10": 0.92, "CCSD(T) on a cluster": 1.17, "HSE06-D3(BJ)": 1.08, "rev-vdW-DF2": 0.92, "RPBE": 1.19, "ωB97M-V": 1.03, "r²SCAN+rVV10 on a finer k-mesh": 0.92}, "agreement": "The slab's 4 methods with dispersion span 0.16 eV, or 17% of r²SCAN+rVV10's value.", "zero_point_term_to_add_eV": {"r²SCAN+rVV10": -0.03}}, {"quantity": "saddle's energy from the gas", "definition": "The energy of saddle 1 less that of the reactants apart. It's negative where the saddle lies below the gas's level.", "eV": {"r²SCAN+rVV10": -0.45, "CCSD(T) on a cluster": 0.0, "HSE06-D3(BJ)": -0.2, "rev-vdW-DF2": -0.32, "RPBE": 0.41, "ωB97M-V": -0.17, "r²SCAN+rVV10 on a finer k-mesh": -0.45}, "agreement": "The slab's 4 methods with dispersion agree on the sign, and span 0.28 eV, or 62% of r²SCAN+rVV10's value. RPBE, without dispersion, has the opposite sign to r²SCAN+rVV10.", "zero_point_term_to_add_eV": {"r²SCAN+rVV10": 0.15}}, {"quantity": "reverse barrier", "definition": "The energy of saddle 1 less that of the path's end. It's the largest such rise on the way back from the path's end.", "eV": {"r²SCAN+rVV10": 1.32, "CCSD(T) on a cluster": 1.53, "HSE06-D3(BJ)": 1.44, "rev-vdW-DF2": 1.3, "RPBE": 1.56, "ωB97M-V": 1.37, "r²SCAN+rVV10 on a finer k-mesh": 1.32}, "agreement": "The slab's 4 methods with dispersion span 0.14 eV, or 11% of r²SCAN+rVV10's value.", "zero_point_term_to_add_eV": {"r²SCAN+rVV10": -0.06}}, {"quantity": "largest rise", "definition": "Each method's own largest rise from one state to a later one, between the reactants and the products, among the states that it calculated. In r²SCAN+rVV10 it's from the path's end to the products apart.", "eV": {"r²SCAN+rVV10": 1.42, "CCSD(T) on a cluster": 1.2, "HSE06-D3(BJ)": 1.33, "rev-vdW-DF2": 1.32, "RPBE": 1.19, "ωB97M-V": 1.23, "r²SCAN+rVV10 on a finer k-mesh": 1.42}, "agreement": "The slab's 4 methods with dispersion span 0.19 eV, or 13% of r²SCAN+rVV10's value.", "zero_point_term_to_add_eV": {"r²SCAN+rVV10": -0.2}}, {"quantity": "adsorption energy", "definition": "The energy of the adsorbed complex less that of the reactants apart. It's negative where the gas binds, before it reacts. Only places near the reacting sites were searched.", "eV": {"r²SCAN+rVV10": -1.37, "CCSD(T) on a cluster": -1.17, "HSE06-D3(BJ)": -1.28, "rev-vdW-DF2": -1.24, "RPBE": -0.78, "ωB97M-V": -1.2, "r²SCAN+rVV10 on a finer k-mesh": -1.37}, "agreement": "The slab's 4 methods with dispersion agree on the sign, and span 0.17 eV, or 12% of r²SCAN+rVV10's value. RPBE, without dispersion, has the same sign as r²SCAN+rVV10.", "zero_point_term_to_add_eV": {"r²SCAN+rVV10": 0.18}}, {"quantity": "reaction energy", "definition": "The energy of the products apart less that of the reactants apart. It's negative where the step releases energy. The surface after was relaxed from this path's end, and may not be in its lowest form.", "eV": {"r²SCAN+rVV10": -0.34, "CCSD(T) on a cluster": -0.33, "HSE06-D3(BJ)": -0.32, "rev-vdW-DF2": -0.3, "RPBE": -0.43, "ωB97M-V": -0.31, "r²SCAN+rVV10 on a finer k-mesh": -0.34}, "agreement": "The slab's 4 methods with dispersion agree on the sign, and span 0.04 eV, or 12% of r²SCAN+rVV10's value. RPBE, without dispersion, has the same sign as r²SCAN+rVV10.", "zero_point_term_to_add_eV": {"r²SCAN+rVV10": 0.01}}, {"quantity": "reaction energy before anything leaves", "definition": "The energy of the path's end less that of the reactants apart.", "eV": {"r²SCAN+rVV10": -1.76, "CCSD(T) on a cluster": -1.53, "HSE06-D3(BJ)": -1.64, "rev-vdW-DF2": -1.63, "RPBE": -1.15, "ωB97M-V": -1.55, "r²SCAN+rVV10 on a finer k-mesh": -1.76}, "agreement": "The slab's 4 methods with dispersion agree on the sign, and span 0.21 eV, or 12% of r²SCAN+rVV10's value. RPBE, without dispersion, has the same sign as r²SCAN+rVV10.", "zero_point_term_to_add_eV": {"r²SCAN+rVV10": 0.21}}, {"quantity": "desorption energy of what leaves", "definition": "The energy of the products apart less that of the path's end. It includes the surface's relaxation afterwards, and no barrier to it was searched for.", "eV": {"r²SCAN+rVV10": 1.42, "CCSD(T) on a cluster": 1.2, "HSE06-D3(BJ)": 1.33, "rev-vdW-DF2": 1.32, "RPBE": 0.72, "ωB97M-V": 1.23, "r²SCAN+rVV10 on a finer k-mesh": 1.42}, "agreement": "The slab's 4 methods with dispersion agree on the sign, and span 0.19 eV, or 13% of r²SCAN+rVV10's value. RPBE, without dispersion, has the same sign as r²SCAN+rVV10.", "zero_point_term_to_add_eV": {"r²SCAN+rVV10": -0.2}}], "rate_constants": {"about": "log₁₀ of rates in s⁻¹ over one saddle at one site, by harmonic transition-state theory. Each takes its method's energies, and r²SCAN+rVV10's quantum vibrations of the atoms that the zero-point terms cover, with those under 50 cm⁻¹ raised to that. The spread is that of the methods with dispersion. It isn't the whole error, since tunnelling, other paths, anharmonic motion and the other atoms' entropy are left out. None is given where a barrier is too low for the theory, or from a molecule that the method binds by under 3kT. They haven't been checked against measurements, and aren't rates of growth or etching.", "tables": [{"of": "From the adsorbed complex over saddle 1. The molecule can desorb instead, so this doesn't rank gases by how readily they react. The products lie above this saddle, so the whole step can be far slower.", "rates": [{"celsius": 25, "log10_per_second": {"r²SCAN+rVV10": -3.1, "CCSD(T) on a cluster": -7.3, "HSE06-D3(BJ)": -5.8, "rev-vdW-DF2": -3.0, "RPBE": -7.7, "ωB97M-V": -4.8}, "spread_in_decades": 4.3}, {"celsius": 250, "log10_per_second": {"r²SCAN+rVV10": 3.2, "CCSD(T) on a cluster": 0.8, "HSE06-D3(BJ)": 1.7, "rev-vdW-DF2": 3.3, "RPBE": 0.6, "ωB97M-V": 2.2}, "spread_in_decades": 2.5}, {"celsius": 600, "log10_per_second": {"r²SCAN+rVV10": 6.5, "CCSD(T) on a cluster": 5.1, "HSE06-D3(BJ)": 5.6, "rev-vdW-DF2": 6.6, "RPBE": 5.0, "ωB97M-V": 5.9}, "spread_in_decades": 1.5}]}, {"of": "Backwards from the path's end over saddle 1. The molecule can desorb instead, so this doesn't rank gases by how readily they react.", "rates": [{"celsius": 25, "log10_per_second": {"r²SCAN+rVV10": -9.3, "CCSD(T) on a cluster": -13.0, "HSE06-D3(BJ)": -11.5, "rev-vdW-DF2": -9.1, "RPBE": -13.4, "ωB97M-V": -10.3}, "spread_in_decades": 3.9}, {"celsius": 250, "log10_per_second": {"r²SCAN+rVV10": -0.5, "CCSD(T) on a cluster": -2.6, "HSE06-D3(BJ)": -1.7, "rev-vdW-DF2": -0.3, "RPBE": -2.8, "ωB97M-V": -1.0}, "spread_in_decades": 2.3}, {"celsius": 600, "log10_per_second": {"r²SCAN+rVV10": 4.2, "CCSD(T) on a cluster": 2.9, "HSE06-D3(BJ)": 3.4, "rev-vdW-DF2": 4.2, "RPBE": 2.8, "ωB97M-V": 3.8}, "spread_in_decades": 1.3}]}]}, "notes": ["A separate search over sites and conformers found no product of this equation alone that lies more than 0.05 eV below this path's."], "states": {"about": "All of these are r²SCAN+rVV10's, unless a key names another method. An atom's number is its place in the cell, and a bonded neighbour is any atom within about 1.3 times the sum of the covalent radii, which at a saddle can be a mere contact. Energies count from the surface before the step, with any arriving gas far away. An imaginary wavenumber is from DFT's curvature along a direction that the optimiser's model gave, so its size is a lower limit. Stiff vibrations are the harmonic ones above 1300 cm⁻¹, of the atoms around the reacting bonds alone. A slab's gap and edges are those of the whole thin slab at its k-points, surface states and underside included, so they aren't the material's own. Where a molecule has no bound empty level, its LUMO is a state of its box. The dipole is the whole cell's, and is positive where its positive end is on top.", "in_order": [{"state": "the surface before the step", "is": "a minimum", "lengths_Å": {"Si81–O105": 1.63}, "stiff_vibrations_per_cm": [3803], "bonded_neighbours_Å": {"Si81": "O85 1.62, O78 1.62, O57 1.62, O105 1.63", "O105": "H109 0.96, Si81 1.63"}, "bader_charges_e": {"Si81": 3.35, "O105": -1.45}, "gap_eV": {"r²SCAN+rVV10": 6.72, "HSE06-D3(BJ)": 7.77}, "band_edges_from_the_vacuum_eV": {"r²SCAN+rVV10": {"highest_filled": -8.31, "lowest_empty": -1.59}, "HSE06-D3(BJ)": {"highest_filled": -9.17, "lowest_empty": -1.4}}, "dipole_e_Å": -0.08}, {"state": "the first arriving gas", "is": "a molecule of HF", "lengths_Å": {"F113–H114": 0.92}, "stiff_vibrations_per_cm": [4095], "bonded_neighbours_Å": {"F113": "H114 0.92", "H114": "F113 0.92"}, "bader_charges_e": {"F113": -0.72, "H114": 0.72}, "homo_lumo_gap_eV": {"r²SCAN+rVV10": 9.73, "HSE06-D3(BJ)": 10.74}}, {"state": "the second arriving gas", "is": "a molecule of HF", "lengths_Å": {"F115–H116": 0.92}, "stiff_vibrations_per_cm": [4095], "bonded_neighbours_Å": {"F115": "H116 0.92", "H116": "F115 0.92"}, "bader_charges_e": {"F115": -0.72, "H116": 0.72}, "homo_lumo_gap_eV": {"r²SCAN+rVV10": 9.73, "HSE06-D3(BJ)": 10.74}}, {"state": "the adsorbed complex", "is": "a minimum off the path, the lowest that was found with the gas whole, which may lie at another site", "energy_eV": -1.37, "lengths_Å": {"F115–H114": 3.8, "F113–H114": 0.98, "F115–H116": 0.96, "H114–O105": 1.51, "H116–O107": 1.61}, "stiff_vibrations_per_cm": [2972, 3186, 3558], "bonded_neighbours_Å": {"O105": "H109 0.98, Si81 1.64", "O107": "H111 0.96, Si83 1.65", "F113": "H114 0.98", "H114": "F113 0.98", "F115": "H116 0.96", "H116": "F115 0.96"}, "bader_charges_e": {"O105": -1.47, "O107": -1.43, "F113": -0.78, "H114": 0.74, "F115": -0.78, "H116": 0.75, "sum over the atoms from the gas": -0.07}, "gap_eV": {"r²SCAN+rVV10": 6.63, "HSE06-D3(BJ)": 7.74}, "dipole_e_Å": -0.21}, {"state": "the path's start", "is": "a minimum", "energy_eV": -1.17, "lengths_Å": {"Si81–F113": 4.48, "F115–H114": 1.55, "O105–H116": 1.39, "F113–H114": 0.95, "F115–H116": 1.01, "Si81–O105": 1.67}}, {"state": "saddle 1", "is": "a saddle", "energy_eV": -0.45, "lengths_Å": {"Si81–F113": 2.04, "F115–H114": 1.23, "O105–H116": 1.05, "F113–H114": 1.07, "F115–H116": 1.38, "Si81–O105": 1.75}, "angles_deg": {"H114–F113–Si81": 107, "O105–Si81–F113": 77, "F113–H114–F115": 160, "H116–F115–H114": 79, "F115–H116–O105": 157, "Si81–O105–H116": 114}, "imaginary_wavenumber_per_cm": 271, "stiff_vibrations_per_cm": [1352, 1680, 1776, 2466, 3122], "bonded_neighbours_Å": {"Si81": "O85 1.61, O78 1.61, O57 1.66, O105 1.75, F113 2.04", "O105": "H109 1.00, H116 1.05, Si81 1.75", "F113": "H114 1.07, Si81 2.04", "H114": "F113 1.07, F115 1.23", "F115": "H114 1.23", "H116": "O105 1.05"}, "bader_charges_e": {"Si81": 3.37, "O105": -1.41, "F113": -0.79, "H114": 0.73, "F115": -0.77, "H116": 0.69}, "gap_eV": {"r²SCAN+rVV10": 6.68, "HSE06-D3(BJ)": 7.77}, "dipole_e_Å": -0.14}, {"state": "intermediate 1", "is": "a minimum", "energy_eV": -0.79, "lengths_Å": {"Si81–F113": 1.75, "F115–H114": 0.98, "O105–H116": 0.96, "F113–H114": 1.43, "F115–H116": 3.07, "Si81–O105": 1.85}}, {"state": "saddle 2", "is": "a saddle", "energy_eV": -0.69, "lengths_Å": {"Si81–F113": 1.67, "F115–H114": 0.96, "O105–H116": 0.96, "F113–H114": 1.54, "F115–H116": 2.6, "Si81–O105": 2.16}, "angles_deg": {"H114–F113–Si81": 114, "O105–Si81–F113": 74, "F113–H114–F115": 166, "H116–F115–H114": 60, "F115–H116–O105": 108, "Si81–O105–H116": 114}, "imaginary_wavenumber_per_cm": 91, "stiff_vibrations_per_cm": [1681, 3363, 3401, 3812], "bonded_neighbours_Å": {"Si81": "O78 1.62, O85 1.63, O57 1.64, O105 2.16, F113 1.67", "O105": "H116 0.96, H109 0.98, Si81 2.16", "F113": "Si81 1.67", "H114": "F115 0.96", "F115": "H114 0.96", "H116": "O105 0.96"}, "bader_charges_e": {"Si81": 3.36, "O105": -1.24, "F113": -0.85, "H114": 0.76, "F115": -0.77, "H116": 0.6}, "gap_eV": {"r²SCAN+rVV10": 6.57, "HSE06-D3(BJ)": 7.62}, "dipole_e_Å": 0.07}, {"state": "the path's end", "is": "a minimum", "energy_eV": -1.76, "lengths_Å": {"Si81–F113": 1.58, "F115–H114": 0.98, "O105–H116": 0.96, "F113–H114": 3.2, "F115–H116": 3.03, "Si81–O105": 4.2}, "stiff_vibrations_per_cm": [1676, 2906, 3572, 3814], "bonded_neighbours_Å": {"Si81": "F113 1.58, O85 1.60, O78 1.61, O57 1.61", "O105": "H116 0.96, H109 0.97", "F113": "Si81 1.58", "H114": "F115 0.98", "F115": "H114 0.98", "H116": "O105 0.96"}, "bader_charges_e": {"Si81": 3.37, "O105": -1.19, "F113": -0.87, "H114": 0.73, "F115": -0.78, "H116": 0.6}, "gap_eV": {"r²SCAN+rVV10": 6.77, "HSE06-D3(BJ)": 7.89}, "dipole_e_Å": -0.3}, {"state": "the surface after the step", "is": "a minimum", "lengths_Å": {"Si81–F113": 1.57}, "bonded_neighbours_Å": {"Si81": "F113 1.57, O85 1.61, O57 1.61, O78 1.61", "F113": "Si81 1.57"}, "bader_charges_e": {"Si81": 3.37, "F113": -0.86}, "gap_eV": {"r²SCAN+rVV10": 6.7, "HSE06-D3(BJ)": 7.77}, "band_edges_from_the_vacuum_eV": {"r²SCAN+rVV10": {"highest_filled": -8.22, "lowest_empty": -1.52}, "HSE06-D3(BJ)": {"highest_filled": -9.13, "lowest_empty": -1.36}}, "dipole_e_Å": -0.06}, {"state": "the first leaving gas", "is": "a molecule of HF", "lengths_Å": {"F115–H114": 0.92}, "stiff_vibrations_per_cm": [4092], "bonded_neighbours_Å": {"H114": "F115 0.92", "F115": "H114 0.92"}, "bader_charges_e": {"H114": 0.72, "F115": -0.72}, "homo_lumo_gap_eV": {"r²SCAN+rVV10": 9.74, "HSE06-D3(BJ)": 10.74}}, {"state": "the second leaving gas", "is": "a molecule of H₂O", "lengths_Å": {"O105–H116": 0.96}, "stiff_vibrations_per_cm": [1642, 3811, 3912], "bonded_neighbours_Å": {"O105": "H116 0.96, H109 0.96", "H116": "O105 0.96"}, "bader_charges_e": {"O105": -1.14, "H116": 0.57}, "homo_lumo_gap_eV": {"r²SCAN+rVV10": 7.22, "HSE06-D3(BJ)": 7.97}}]}, "structures": {"about": "Positions in Å of the reacting groups and the atoms that hold them, with the vacuum along +z. The minima and saddles are r²SCAN+rVV10's. The slab is periodic in its plane, so two bonded atoms may be printed a cell apart.", "the path's start": "O57 5.26 11.12 11.54; O78 3.72 13.04 12.45; Si81 5.09 12.23 12.69; O85 6.33 13.23 12.82; O105 4.93 11.37 14.12; H109 5.09 10.42 14.05; F113 2.80 14.17 16.02; H114 2.93 13.23 15.96; F115 3.12 11.73 15.65; H116 3.91 11.59 15.04", "saddle 1": "O57 5.27 11.13 11.65; O78 3.66 12.92 12.44; Si81 5.05 12.23 12.87; O85 6.39 13.12 12.82; O105 4.89 10.97 14.08; H109 4.96 10.00 13.85; F113 4.72 13.29 14.58; H114 3.94 12.78 15.11; F115 3.20 11.88 15.49; H116 4.17 11.16 14.82", "saddle 2": "O57 5.35 11.11 11.83; O78 3.76 13.08 12.46; Si81 5.10 12.29 12.94; O85 6.44 13.19 12.78; O105 4.07 10.64 13.89; H109 4.35 9.72 13.73; F113 5.04 12.65 14.57; H114 3.63 12.95 15.09; F115 2.71 12.92 15.37; H116 4.00 10.72 14.85", "the path's end": "O57 5.28 11.19 11.65; O78 3.75 13.17 12.41; Si81 5.11 12.37 12.75; O85 6.37 13.35 12.83; O105 3.19 9.64 15.31; H109 3.79 9.06 14.80; F113 4.95 11.70 14.17; H114 1.84 12.21 14.70; F115 2.19 12.95 15.24; H116 3.75 10.37 15.59"}, "run_times": ["search for the step's paths with the learned potential PET-MAD and D3(BJ) (116 atoms): 2,745 s on 16 vCPUs (Intel Xeon).", "starts for a second search with the learned potential PET-MAD and D3(BJ) (116 atoms): 634 s on 8 vCPUs (AMD EPYC).", "searches for saddles and their ends with a learned potential, and not DFT (116 atoms): 86 s on one shared H100.", "single points on a second search's paths with the learned potential PET-MAD and D3(BJ) (116 atoms): 242 s on 4 vCPUs (AMD EPYC).", "r²SCAN+rVV10 relaxation, with the learned potential PET-MAD choosing the steps, 15 runs (111 to 116 atoms): 38 to 278 s each on 16 vCPUs (AMD EPYC, Intel Xeon).", "r²SCAN+rVV10 single point, with a search for lower electronic states, 21 runs (111 to 116 atoms): 46 to 173 s each on 16 vCPUs (AMD EPYC, Intel Xeon).", "r²SCAN+rVV10 relaxation of a molecule in the DFT code, with the learned potential PET-MAD choosing the steps, 3 runs (2 to 3 atoms): 11 to 27 s each on 8 vCPUs (AMD EPYC).", "r²SCAN+rVV10 single point of a molecule in the DFT code, with a search for lower electronic states, 6 runs (2 to 3 atoms): 13 to 30 s each on 8 vCPUs (AMD EPYC, Intel Xeon).", "r²SCAN+rVV10 search for saddles and their ends in the DFT code, with the learned potential PET-MAD choosing the steps (116 atoms): 2,581 s on 16 vCPUs (Intel Xeon).", "search for the lowest product with the learned potential PET-MAD and D3(BJ), 2 runs (114 to 116 atoms): 248 to 264 s each on 16 vCPUs (Intel Xeon).", "first guesses at the step's saddles with the learned potential PET-MAD and D3(BJ) (114 atoms): 340 s on 16 vCPUs (Intel Xeon).", "relaxations with a learned potential, and not DFT (111 atoms): 23 s on one shared H100.", "checks of the proposed structures with the learned potential PET-MAD and D3(BJ) (114 atoms): 29 s on 8 vCPUs (AMD EPYC).", "rev-vdW-DF2 single point of a molecule in the DFT code, with a search for lower electronic states, 3 runs (2 to 3 atoms): 9 to 23 s each on 8 vCPUs (AMD EPYC).", "RPBE single point of a molecule in the DFT code, with a search for lower electronic states, 3 runs (2 to 3 atoms): 6 to 14 s each on 8 vCPUs (AMD EPYC, Intel Xeon).", "HSE06-D3(BJ) single point of a molecule in the DFT code, with a search for lower electronic states, 3 runs (2 to 3 atoms): 12 to 23 s each on 8 vCPUs (AMD EPYC, Intel Xeon).", "ωB97M-V single point of a molecule in the DFT code, with a search for lower electronic states, 3 runs (2 to 3 atoms): 30 to 69 s each on 8 vCPUs (AMD EPYC, Intel Xeon).", "rev-vdW-DF2 single point, with a search for lower electronic states (112 atoms): 29 s on 16 vCPUs (AMD EPYC).", "RPBE single point, with a search for lower electronic states (112 atoms): 27 s on 16 vCPUs (AMD EPYC).", "HSE06-D3(BJ) single point, with a search for lower electronic states (112 atoms): 16 s on one H200.", "ωB97M-V single point, with a search for lower electronic states (112 atoms): 26 s on one H200.", "rev-vdW-DF2 single points on 5 structures in the DFT code, with a search for lower electronic states (116 atoms): 205 s on 16 vCPUs (AMD EPYC).", "RPBE single points on 5 structures in the DFT code, with a search for lower electronic states (116 atoms): 200 s on 16 vCPUs (AMD EPYC).", "HSE06-D3(BJ) single points on 5 structures in the DFT code, with a search for lower electronic states (116 atoms): 87 s on one H100.", "ωB97M-V single points on 5 structures in the DFT code, with a search for lower electronic states (116 atoms): 130 s on one H100.", "r²SCAN+rVV10 single points on 5 structures in the DFT code, with a search for lower electronic states (116 atoms): 545 s on 16 vCPUs (AMD EPYC).", "r²SCAN+rVV10 force constants by finite differences in the DFT code, 6 runs (111 to 116 atoms): 216 to 1,078 s each on 16 vCPUs (AMD EPYC, Intel Xeon).", "r²SCAN+rVV10 force constants by finite differences in the DFT code, 3 runs (2 to 3 atoms): 25 to 71 s each on 8 vCPUs (AMD EPYC).", "search for adsorbed complexes with the learned potential PET-MAD and D3(BJ), 2 runs (116 atoms): 576 to 814 s each on 16 vCPUs (AMD EPYC, Intel Xeon).", "single points of a molecule or a capped cluster in HSE06-D3(BJ), ωB97M-V, r²SCAN+rVV10, in a triple-zeta basis, in the DFT code, 9 runs (2 to 13 atoms): 3 to 19 s each on 8 vCPUs (AMD EPYC, Intel Xeon).", "CCSD(T) of a molecule or a capped cluster in a triple-zeta basis, with MP2 in a quadruple-zeta one, in the DFT code, 5 runs (2 to 9 atoms): 4 to 59 s each on 8 vCPUs (AMD EPYC, Intel Xeon).", "CCSD(T) of a molecule or a capped cluster in a triple-zeta basis, with MP2 in a quadruple-zeta one, in the DFT code, 4 runs (13 atoms): 29 to 42 s each on 16 vCPUs (Intel Xeon)."]}